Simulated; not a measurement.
{"formula": "Ba2ZnO3", "space_group": "C2/c", "property": "point defect", "of": {"defect": "F on O's site", "site": ["O", "8f", 0.1818, 0.3297, 0.8669]}, "method": {"name": "HSE06 supercell at one k-point, with the atoms held where r²SCAN left them after a search in PBEsol, and corrected for its size", "program": "VASP 6.6.1, with our DFT code for the band gap and the permittivities, and pydefect 0.10.1 for the correction", "known_error": "Twenty donors' levels were 0.13 eV from measured ones on average, but the eight deeper than 0.1 eV were 0.3 off and the worst 1.2."}, "notes": ["Only the nearest neighbours are listed, so longer bonds may be left out.", "The remaining notes are on the crystal's structure and ground state.", "The gap in r²SCAN is typically 20 to 30% too narrow, by our tests."], "caution": "Some of these results are doubtful; see the notes after them.", "structure": {"cell": {"a": 5.849, "b": 11.374, "c": 12.585, "beta": 93.29}, "sites": [["Ba", "8f", 0.2336, 0.2051, 0.3474], ["Ba", "8f", 0.2409, 0.1037, 0.925], ["Zn", "8f", 0.2294, 0.4983, 0.8362], ["O", "4e", 0, 0.003, 0.25], ["O", "4e", 0, 0.4063, 0.25], ["O", "8f", 0.1818, 0.3297, 0.8669], ["O", "8f", 0.2271, 0.0985, 0.5352]], "relaxed_in": "r²SCAN", "starting_structure": "a measured one from the Crystallography Open Database"}, "values": {"host_band_gap_eV": 4.41, "stable_charges": null, "transition_levels": [{"charges": "+1/-1", "above_valence_band_eV": null, "below_conduction_band_eV": null}]}, "ground_state": {"method": "r²SCAN", "program": "our DFT code", "energy_above_hull_meV_per_atom": 0, "magnetic_order": "none"}, "notes_on_the_results": {"notes": ["Charges from +1 to −1 were calculated, in a supercell of 72 atoms whose images lie 10.5 Å apart. There, at one mean-value k-point, away from Γ, VASP relaxed ten defect structures with PBEsol, and then, with r²SCAN, the best at each charge that the defect held. A relaxation stops, often at its first step in the second functional, once it is predicted to gain under 4 meV more in the first or 8 meV in the second, and that gain is counted. One that runs out of steps may have up to 50 meV left. The size correction (after Kumagai and Oba) uses a static permittivity of 17 to 22 by axis. Of three sites it is on the one that is lowest at a charge of +1, by 0.15 and 0.21 eV in PBEsol. Its other charges were started only there, and on another site its levels may differ. Of the four sites that O has, only three were calculated.", "VASP then ran HSE06 on four of the defect's structures and on the perfect cell, with the atoms held. Those are the states that were stable in r²SCAN or might become so, and the hybrid hasn't tested any other charge. The valence-band top is the perfect cell's highest level, moved by r²SCAN's step from its k-point to the true top, and the gap of 4.4 eV is HSE06's by our DFT code.", "As the Fermi level rises through the gap, the defect's charge seems to go from +1 to −1. (+1/−1) isn't settled: at a charge of 0, the study in r²SCAN, with self-interaction taken out, traps its electron, and the hybrid binds it less than that study does, and by under 0.6 eV if at all, on a structure from that study. Whatever that state's energy, the charges +1 and −1 cross 3.67 eV above the valence-band top and 0.74 eV below the conduction-band bottom, so the donor level is at least that deep. The charge of −1 may not be stable at all, since the state at a charge of 0 may lie lower.", "Counting from the valence-band top, the study from r²SCAN's energies, in the same gap, has (+1/0) at 3.46 eV; (0/−1) unsettled at 3.90 eV. That study's energy at a charge of 0 isn't plain r²SCAN's, whose self-interaction tends to spread a carrier. The trapped electron's energy is taken from its orbital, as calculated in the same structure without that carrier. Not all of that study's levels are settled.", "At a charge of +1, it has 1 Zn at 2.21 Å and 4 Ba at 2.76 to 2.88 Å, where O had 1 Zn at 1.98 Å and 4 Ba at 2.65 to 2.80 Å. At a charge of −1, it has 4 Ba at 2.50 to 2.86 Å and 1 Zn at 2.66 Å, where O had 1 Zn at 1.98 Å and 4 Ba at 2.65 to 2.80 Å (of which 1 Ba is now 3.12 Å away), and lies 0.5 Å off the site, and one O atom has moved 0.9 Å away from the defect's site.", "With self-interaction taken out, the study in r²SCAN traps an electron 0.95 eV from the conduction-band bottom, at a charge of 0. Methods can differ by half an eV or more on such a carrier, even on one structure.", "These further numbers aren't settled. A state at a charge of 0 isn't counted, since a carrier is bound less than in r²SCAN with its self-interaction taken out. If it is counted, then by HSE06's own states, at +1, 0 and −1, the metastable (+1/0) lies 0.56 eV below the conduction-band bottom.", "HSE06 often makes so wide a gap too narrow, by a few tenths of an eV or, in the widest, by over 2 eV, so levels may lie further from one edge or both than is given, and one just inside the true gap may be missed."]}, "run_times": {"this_property": ["Our DFT code, r²SCAN single point (24 atoms, 24 k-points): 13 s on 4 vCPUs (AMD EPYC).", "Our DFT code, HSE06 single point with band energies (24 atoms, 20 k-points, bands at 1 k-point): 2.6 min on 16 vCPUs (AMD EPYC).", "Our DFT code, r²SCAN single point with band energies (24 atoms, 50 k-points, bands at 4 k-points): 10 s on 16 vCPUs (AMD EPYC).", "Our DFT code, r²SCAN DFPT Γ-point phonons, permittivity and Born charges with their ground state (24 atoms, 24 k-points, further k-points of its own for the field's response): 72 s on 16 vCPUs (AMD EPYC).", "pydefect, finite-size charge corrections, 15 runs: 2 to 4 s each on 4 vCPUs, summing to 36 s.", "Its runs, timed or not, include those on the perfect crystal, and the semilocal search for the defect's structures."]}}